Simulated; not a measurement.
{"material": "Si₀.₅₆₂₅Ge₀.₃₁₂₅Sn₀.₁₂₅/Si₀.₁₂₅Ge₀.₈₇₅ on Ge(001)", "family": "junctions of silicon, germanium and tin", "design": {"substrate": "Ge", "face": "001", "first": "Si0.5625Ge0.3125Sn0.125", "second": "Si0.125Ge0.875"}, "junction": "Si₀.₅₆₂₅Ge₀.₃₁₂₅Sn₀.₁₂₅/Si₀.₁₂₅Ge₀.₈₇₅ on Ge(001)", "substrate": "Ge", "face": "001", "method": "VASP. Each layer is strained to the substrate's lattice and relaxed in r²SCAN+rVV10. Its band edges are HSE06's, plus the shift that spin–orbit coupling gives the valence edge in r²SCAN. A superlattice of the two, relaxed in r²SCAN, lines them up. An alloy's conduction edge is the centre of its lowest unfolded valley. Its valence edge comes from the centre of its cell's three top levels, split again by the standard three-band formula, with its parents' calculated splitting under this strain and the cell's own strength of spin–orbit coupling.", "check_against_measurements": {"summary": "Against 19 measured junctions on (001), the barrier for holes missed by 0.10 eV on average, which passed narrowly. Most were measured by only one laboratory each, 17 have pure silicon as one side, and only three differ in tin, by up to 10%. The four barriers for electrons all join silicon to alloys with at most 35% germanium, so those in germanium-rich or tin alloys are unchecked, as are junctions of germanium with its tin alloys, the (110) face and the gaps.", "properties": {"barrier for holes": {"bar": "met", "least_change_taken_as_resolved": "0.2 eV"}, "barrier for electrons": {"bar": "missed, with only four measured junctions against the six needed, though those were 0.05 eV off on average", "least_change_taken_as_resolved": "0.2 eV"}}}, "limits": "The atoms are at rest and the interfaces abrupt. Each layer is taken as coherent and uniform, whether or not it could be grown so. This method's gaps are mostly too small, by up to about 0.3 eV in cubic III–V compounds, 0.5 in cubic II–VI ones and 0.9 in ZnO, so it can close a narrow gap that is really open. Against the centre of the top levels in cells of 256 atoms, in r²SCAN without spin–orbit coupling, an alloy's valence edge was mostly within 0.04 eV, but up to 0.12 too low in alloys of very unlike anions, whose highest, partly localised level lay up to 0.18 above it. The small cell also mixes the valleys, so the conduction edge can lie 0.3 eV above the cell's lowest level, and is then uncertain by about 0.1.", "definition": "A barrier is the step in energy that a carrier meets in passing from the first layer into the second, as the mean of the superlattice's two interfaces. For electrons it is the second layer's conduction edge less the first's, and for holes the first layer's valence edge less the second's.", "barriers_eV": {"HSE06": {"electrons": 0.249, "holes": -0.208}, "HSE06 with spin–orbit coupling": {"electrons": 0.249, "holes": -0.205}}, "alignment_as_calculated": "of type II, with electrons in the first layer and holes in the second, whose edges lie 0.56 eV apart", "first_layer": {"material": "Si0.5625Ge0.3125Sn0.125", "cell": "one special quasirandom structure of 32 atoms", "unstrained_a_by_Vegards_law_A": 5.638, "mean_strain_in_plane_percent": 0.21, "strain_along_growth_axis_percent": -0.38, "mean_tensile_stress_in_plane_GPa": 0.6, "mean_bond_lengths_A": {"Ge–Ge": 2.465, "Ge–Sn": 2.589, "Si–Ge": 2.418, "Si–Si": 2.371, "Si–Sn": 2.552, "Sn–Sn": 2.712}, "band_gap_eV": {"HSE06": 0.839, "HSE06 with spin–orbit coupling": 0.767}, "HSE06_valleys_above_conduction_edge_eV": {"Δ": [0.15, 0.15, 0.0], "X": [0.21, 0.21, 0.07], "L": [0.45, 0.44, 0.46, 0.42], "Γ": [1.29]}, "splitting_of_top_two_valence_bands_from_its_parents_under_this_strain_eV": 0.019, "small_cells_own_highest_level_above_the_valence_edge_eV": 0.051, "structure_before_relaxing": {"cell_A": [[7.99, 0.0, 0.0], [0.0, 7.99, 0.0], [0.0, 0.0, 11.253]], "symbols": ["Ge", "Si", "Si", "Si", "Si", "Si", "Sn", "Si", "Ge", "Si", "Si", "Ge", "Si", "Si", "Si", "Si", "Si", "Ge", "Sn", "Ge", "Si", "Ge", "Sn", "Si", "Ge", "Ge", "Si", "Si", "Si", "Sn", "Ge", "Ge"], "positions_A": [[0.0, 0.0, 0.703], [1.998, 0.0, 2.11], [1.998, 1.998, 3.517], [0.0, 1.998, 4.923], [0.0, 0.0, 6.33], [1.998, 0.0, 7.737], [1.998, 1.998, 9.143], [0.0, 1.998, 10.55], [0.0, 3.995, 0.703], [1.998, 3.995, 2.11], [1.998, 5.993, 3.517], [0.0, 5.993, 4.923], [0.0, 3.995, 6.33], [1.998, 3.995, 7.737], [1.998, 5.993, 9.143], [0.0, 5.993, 10.55], [3.995, 0.0, 0.703], [5.993, 0.0, 2.11], [5.993, 1.998, 3.517], [3.995, 1.998, 4.923], [3.995, 0.0, 6.33], [5.993, 0.0, 7.737], [5.993, 1.998, 9.143], [3.995, 1.998, 10.55], [3.995, 3.995, 0.703], [5.993, 3.995, 2.11], [5.993, 5.993, 3.517], [3.995, 5.993, 4.923], [3.995, 3.995, 6.33], [5.993, 3.995, 7.737], [5.993, 5.993, 9.143], [3.995, 5.993, 10.55]]}, "structure_after_relaxing": {"cell_A": [[7.99, 0.0, 0.0], [0.0, 7.99, 0.0], [0.0, 0.0, 11.233]], "symbols": ["Ge", "Si", "Si", "Si", "Si", "Si", "Sn", "Si", "Ge", "Si", "Si", "Ge", "Si", "Si", "Si", "Si", "Si", "Ge", "Sn", "Ge", "Si", "Ge", "Sn", "Si", "Ge", "Ge", "Si", "Si", "Si", "Sn", "Ge", "Ge"], "positions_A": [[0.073, -0.053, 0.74], [2.021, -0.02, 2.162], [1.977, 1.976, 3.487], [0.157, 1.976, 4.983], [0.058, -0.027, 6.282], [1.995, -0.131, 7.643], [2.003, 1.997, 9.094], [0.038, 1.99, 10.716], [0.057, 4.06, 0.721], [1.995, 4.013, 2.181], [2.025, 6.01, 3.478], [0.028, 6.01, 4.837], [0.144, 4.015, 6.206], [1.997, 4.132, 7.641], [1.968, 6.001, 9.072], [0.071, 6.016, 10.5], [3.925, -0.025, 0.763], [5.967, -0.127, 2.053], [6.018, 1.994, 3.555], [3.848, 1.981, 4.99], [3.944, -0.08, 6.287], [6.0, -0.08, 7.602], [5.978, 1.904, 9.249], [3.947, 1.959, 10.743], [3.94, 4.023, 0.745], [5.996, 4.125, 2.078], [5.963, 6.0, 3.535], [3.963, 6.005, 4.845], [3.855, 4.07, 6.212], [5.995, 4.061, 7.604], [6.021, 6.074, 9.203], [3.918, 6.037, 10.519]]}}, "second_layer": {"material": "Si0.125Ge0.875", "cell": "one special quasirandom structure of 32 atoms", "unstrained_a_by_Vegards_law_A": 5.623, "mean_strain_in_plane_percent": 0.48, "strain_along_growth_axis_percent": -0.44, "mean_tensile_stress_in_plane_GPa": 0.8, "mean_bond_lengths_A": {"Ge–Ge": 2.449, "Si–Ge": 2.41, "Si–Si": 2.374}, "band_gap_eV": {"HSE06": 0.88, "HSE06 with spin–orbit coupling": 0.811}, "HSE06_valleys_above_conduction_edge_eV": {"L": [0.02, 0.0, 0.01, 0.01], "Δ": [0.16, 0.15, 0.05], "X": [0.3, 0.26, 0.2], "Γ": [0.28]}, "splitting_of_top_two_valence_bands_from_its_parents_under_this_strain_eV": 0.045, "small_cells_own_highest_level_above_the_valence_edge_eV": 0.003, "structure_before_relaxing": {"cell_A": [[7.99, 0.0, 0.0], [0.0, 7.99, 0.0], [0.0, 0.0, 11.195]], "symbols": ["Si", "Si", "Ge", "Ge", "Ge", "Ge", "Ge", "Ge", "Ge", "Ge", "Ge", "Ge", "Ge", "Ge", "Ge", "Ge", "Ge", "Ge", "Ge", "Si", "Ge", "Ge", "Ge", "Si", "Ge", "Ge", "Ge", "Ge", "Ge", "Ge", "Ge", "Ge"], "positions_A": [[0.0, 0.0, 0.7], [1.998, 0.0, 2.099], [1.998, 1.998, 3.499], [0.0, 1.998, 4.898], [0.0, 0.0, 6.297], [1.998, 0.0, 7.697], [1.998, 1.998, 9.096], [0.0, 1.998, 10.496], [0.0, 3.995, 0.7], [1.998, 3.995, 2.099], [1.998, 5.993, 3.499], [0.0, 5.993, 4.898], [0.0, 3.995, 6.297], [1.998, 3.995, 7.697], [1.998, 5.993, 9.096], [0.0, 5.993, 10.496], [3.995, 0.0, 0.7], [5.993, 0.0, 2.099], [5.993, 1.998, 3.499], [3.995, 1.998, 4.898], [3.995, 0.0, 6.297], [5.993, 0.0, 7.697], [5.993, 1.998, 9.096], [3.995, 1.998, 10.496], [3.995, 3.995, 0.7], [5.993, 3.995, 2.099], [5.993, 5.993, 3.499], [3.995, 5.993, 4.898], [3.995, 3.995, 6.297], [5.993, 3.995, 7.697], [5.993, 5.993, 9.096], [3.995, 5.993, 10.496]]}, "structure_after_relaxing": {"cell_A": [[7.99, 0.0, 0.0], [0.0, 7.99, 0.0], [0.0, 0.0, 11.196]], "symbols": ["Si", "Si", "Ge", "Ge", "Ge", "Ge", "Ge", "Ge", "Ge", "Ge", "Ge", "Ge", "Ge", "Ge", "Ge", "Ge", "Ge", "Ge", "Ge", "Si", "Ge", "Ge", "Ge", "Si", "Ge", "Ge", "Ge", "Ge", "Ge", "Ge", "Ge", "Ge"], "positions_A": [[0.027, 0.006, 0.728], [1.979, 0.009, 2.077], [2.021, 1.966, 3.492], [0.004, 1.994, 4.892], [-0.0, 0.005, 6.305], [2.007, 0.009, 7.698], [2.022, 1.993, 9.127], [0.005, 1.966, 10.526], [0.0, 3.99, 0.707], [2.006, 3.987, 2.099], [1.997, 6.024, 3.462], [0.004, 5.997, 4.892], [0.004, 3.99, 6.299], [2.002, 3.986, 7.704], [1.999, 5.996, 9.097], [0.006, 6.024, 10.526], [3.968, 0.027, 0.7], [6.013, 0.009, 2.076], [5.969, 1.992, 3.516], [3.99, 1.989, 4.885], [3.995, 0.028, 6.274], [5.983, 0.009, 7.698], [5.97, 1.988, 9.133], [3.992, 1.992, 10.504], [3.994, 3.968, 0.676], [5.984, 3.986, 2.1], [5.992, 5.998, 3.486], [3.99, 6.002, 4.884], [3.99, 3.968, 6.268], [5.987, 3.986, 7.704], [5.993, 6.001, 9.103], [3.992, 5.998, 10.503]]}}, "superlattice_before_relaxing": {"cell_A": [[7.99, 0.0, 0.0], [0.0, 7.99, 0.0], [0.0, 0.0, 33.644]], "symbols": ["Ge", "Si", "Si", "Si", "Si", "Si", "Sn", "Si", "Ge", "Si", "Si", "Ge", "Si", "Si", "Si", "Si", "Si", "Ge", "Sn", "Ge", "Si", "Ge", "Sn", "Si", "Ge", "Ge", "Si", "Si", "Si", "Sn", "Ge", "Ge", "Ge", "Si", "Si", "Si", "Ge", "Si", "Si", "Ge", "Si", "Ge", "Sn", "Ge", "Ge", "Ge", "Si", "Si", "Si", "Si", "Ge", "Ge", "Ge", "Ge", "Ge", "Ge", "Ge", "Ge", "Ge", "Ge", "Ge", "Ge", "Ge", "Ge", "Ge", "Ge", "Ge", "Si", "Ge", "Ge", "Ge", "Si", "Ge", "Ge", "Ge", "Ge", "Ge", "Ge", "Ge", "Ge", "Si", "Si", "Ge", "Ge", "Ge", "Ge", "Ge", "Ge", "Ge", "Ge", "Ge", "Si", "Ge", "Ge", "Ge", "Ge"], "positions_A": [[0.073, 7.938, 0.74], [2.021, 7.97, 2.162], [1.977, 1.976, 3.487], [0.157, 1.976, 4.983], [0.058, 7.963, 6.282], [1.995, 7.859, 7.643], [2.003, 1.997, 9.094], [0.038, 1.99, 10.716], [0.057, 4.06, 0.721], [1.995, 4.013, 2.181], [2.025, 6.01, 3.478], [0.028, 6.01, 4.837], [0.144, 4.015, 6.206], [1.997, 4.132, 7.641], [1.968, 6.001, 9.072], [0.071, 6.016, 10.5], [3.925, 7.965, 0.763], [5.967, 7.864, 2.053], [6.018, 1.994, 3.555], [3.848, 1.981, 4.99], [3.944, 7.91, 6.287], [6.0, 7.91, 7.602], [5.978, 1.904, 9.249], [3.947, 1.959, 10.743], [3.94, 4.023, 0.745], [5.996, 4.125, 2.078], [5.963, 6.0, 3.535], [3.963, 6.005, 4.845], [3.855, 4.07, 6.212], [5.995, 4.061, 7.604], [6.021, 6.074, 9.203], [3.918, 6.037, 10.519], [0.073, 7.938, 11.974], [2.021, 7.97, 13.395], [1.977, 1.976, 14.72], [0.157, 1.976, 16.216], [0.057, 4.06, 11.954], [1.995, 4.013, 13.414], [2.025, 6.01, 14.711], [0.028, 6.01, 16.07], [3.925, 7.965, 11.996], [5.967, 7.864, 13.286], [6.018, 1.994, 14.788], [3.848, 1.981, 16.223], [3.94, 4.023, 11.978], [5.996, 4.125, 13.311], [5.963, 6.0, 14.768], [3.963, 6.005, 16.078], [0.027, 0.006, 17.577], [1.979, 0.009, 18.927], [2.021, 1.966, 20.341], [0.004, 1.994, 21.741], [7.99, 0.005, 23.154], [2.007, 0.009, 24.547], [2.022, 1.993, 25.977], [0.005, 1.966, 27.376], [0.0, 3.99, 17.556], [2.006, 3.987, 18.949], [1.997, 6.024, 20.312], [0.004, 5.997, 21.742], [0.004, 3.99, 23.149], [2.002, 3.986, 24.553], [1.999, 5.996, 25.946], [0.006, 6.024, 27.376], [3.968, 0.027, 17.55], [6.013, 0.009, 18.926], [5.969, 1.992, 20.365], [3.99, 1.989, 21.734], [3.995, 0.028, 23.123], [5.983, 0.009, 24.548], [5.97, 1.988, 25.983], [3.992, 1.992, 27.353], [3.994, 3.968, 17.526], [5.984, 3.986, 18.949], [5.992, 5.998, 20.335], [3.99, 6.002, 21.734], [3.99, 3.968, 23.117], [5.987, 3.986, 24.554], [5.993, 6.001, 25.953], [3.992, 5.998, 27.352], [0.027, 0.006, 28.774], [1.979, 0.009, 30.123], [2.021, 1.966, 31.537], [0.004, 1.994, 32.938], [0.0, 3.99, 28.752], [2.006, 3.987, 30.145], [1.997, 6.024, 31.508], [0.004, 5.997, 32.938], [3.968, 0.027, 28.746], [6.013, 0.009, 30.122], [5.969, 1.992, 31.562], [3.99, 1.989, 32.931], [3.994, 3.968, 28.722], [5.984, 3.986, 30.146], [5.992, 5.998, 31.532], [3.99, 6.002, 32.93]]}, "superlattice_after_relaxing": {"cell_A": [[7.99, 0.0, 0.0], [0.0, 7.99, 0.0], [0.0, 0.0, 33.644]], "symbols": ["Ge", "Si", "Si", "Si", "Si", "Si", "Sn", "Si", "Ge", "Si", "Si", "Ge", "Si", "Si", "Si", "Si", "Si", "Ge", "Sn", "Ge", "Si", "Ge", "Sn", "Si", "Ge", "Ge", "Si", "Si", "Si", "Sn", "Ge", "Ge", "Ge", "Si", "Si", "Si", "Ge", "Si", "Si", "Ge", "Si", "Ge", "Sn", "Ge", "Ge", "Ge", "Si", "Si", "Si", "Si", "Ge", "Ge", "Ge", "Ge", "Ge", "Ge", "Ge", "Ge", "Ge", "Ge", "Ge", "Ge", "Ge", "Ge", "Ge", "Ge", "Ge", "Si", "Ge", "Ge", "Ge", "Si", "Ge", "Ge", "Ge", "Ge", "Ge", "Ge", "Ge", "Ge", "Si", "Si", "Ge", "Ge", "Ge", "Ge", "Ge", "Ge", "Ge", "Ge", "Ge", "Si", "Ge", "Ge", "Ge", "Ge"], "positions_A": [[0.034, 7.967, 0.735], [2.026, 7.998, 2.107], [1.983, 1.97, 3.482], [0.165, 1.975, 4.979], [0.059, 7.957, 6.267], [1.994, 7.856, 7.634], [2.002, 1.998, 9.087], [0.042, 1.989, 10.716], [0.051, 4.019, 0.738], [2.005, 3.986, 2.162], [2.033, 6.017, 3.425], [0.031, 6.011, 4.799], [0.147, 4.021, 6.188], [1.996, 4.135, 7.631], [1.968, 6.0, 9.063], [0.076, 6.016, 10.489], [3.952, 8.008, 0.711], [5.952, 7.894, 2.058], [6.012, 1.998, 3.582], [3.839, 1.979, 4.998], [3.942, 7.904, 6.279], [6.0, 7.908, 7.594], [5.977, 1.904, 9.249], [3.941, 1.959, 10.748], [3.937, 3.975, 0.701], [5.979, 4.094, 2.066], [5.951, 5.995, 3.503], [3.957, 6.007, 4.822], [3.851, 4.077, 6.201], [5.995, 4.061, 7.593], [6.021, 6.074, 9.197], [3.913, 6.036, 10.514], [0.085, 7.929, 11.972], [2.019, 7.961, 13.426], [1.97, 1.994, 14.726], [0.134, 1.96, 16.201], [0.059, 4.067, 11.946], [1.985, 4.022, 13.42], [2.021, 5.993, 14.762], [0.012, 6.029, 16.13], [3.913, 7.958, 11.999], [5.969, 7.848, 13.261], [6.03, 1.979, 14.74], [3.875, 1.995, 16.168], [3.938, 4.029, 11.987], [6.005, 4.138, 13.311], [5.97, 6.012, 14.78], [3.985, 5.997, 16.102], [0.061, 0.014, 17.549], [1.981, -0.021, 18.937], [2.03, 1.968, 20.318], [0.004, 1.994, 21.719], [7.986, 0.014, 23.155], [2.008, 0.011, 24.549], [2.022, 1.995, 25.988], [0.0, 1.969, 27.392], [0.03, 3.979, 17.517], [2.005, 4.021, 18.956], [1.988, 6.026, 20.347], [-0.008, 5.998, 21.756], [0.0, 3.983, 23.149], [2.004, 3.986, 24.554], [1.998, 5.997, 25.957], [0.003, 6.022, 27.396], [3.945, -0.043, 17.533], [6.02, 0.01, 18.881], [5.965, 1.993, 20.332], [3.995, 1.991, 21.722], [4.001, 0.03, 23.12], [5.984, 0.014, 24.556], [5.968, 1.991, 25.994], [3.995, 1.993, 27.366], [3.973, 4.039, 17.511], [5.993, 3.986, 18.903], [6.008, 5.998, 20.304], [4.007, 6.002, 21.726], [3.997, 3.967, 23.114], [5.988, 3.983, 24.561], [5.994, 6.001, 25.962], [3.993, 5.998, 27.37], [0.02, 0.009, 28.794], [1.978, 0.019, 30.132], [2.019, 1.958, 31.577], [0.007, 1.995, 32.995], [-0.006, 3.987, 28.785], [2.012, 3.974, 30.165], [2.005, 6.029, 31.494], [0.037, 5.996, 32.935], [3.972, 0.033, 28.765], [6.011, 0.01, 30.162], [5.964, 1.987, 31.619], [3.98, 1.959, 32.995], [3.999, 3.962, 28.742], [5.975, 3.984, 30.192], [5.979, 6.0, 31.584], [3.951, 6.03, 32.971]]}, "run_times": ["r²SCAN+rVV10 relaxation of a strained layer in VASP, 2 runs (32 atoms): 1,126 to 2,855 s each on 16 vCPUs (AMD EPYC, Intel Xeon).", "r²SCAN and HSE06 levels of a strained layer in VASP, 2 runs (32 atoms): 1,621 to 2,875 s each on 16 vCPUs (AMD EPYC, Intel Xeon).", "r²SCAN levels of a strained layer, without and with spin–orbit coupling, in VASP, 2 runs (32 atoms): 683 to 1,205 s each on 16 vCPUs (AMD EPYC).", "r²SCAN relaxation of the superlattice in VASP (96 atoms): 2,705 s on 60 vCPUs (AMD EPYC)."]}